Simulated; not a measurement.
{"formula": "CoN", "space_group": "F-43m", "property": "optical response and colour of a metal", "method": {"name": "r²SCAN", "program": "dft", "known_error": "In our tests on 21 metals, its reflectance near 633 nm missed the measured one by 4 percentage points in the median, but by 19 to 28 in copper, TiN and AuAl₂, and in an earlier test by 38 in VN."}, "notes": ["The spectrum is that of independent particles, without local fields or spin–orbit coupling. The free electrons' damping isn't calculated, but taken as 0.1 eV. The transitions between bands are smeared by 0.1 eV, and their lifetimes, which would smooth peaks and dips, are left out.", "A reflectance is a flat surface's at normal incidence, and the colour is that of its mirror reflection in daylight. They and ε are means over polarisations. The film is free-standing and has that mean ε, and the sunlight is AM1.5G. The sphere is far smaller than the wavelength, and a value for a range is a mean over photon energy. The dip is the lowest clear local minimum from 390 to 750 nm, and its place is only rough.", "These are the figures of the magnetic order that is given, and can change much with that order. The plasma energy and colour can be far off if the moments are false. Its magnetic order, with its orbitals, has less symmetry than the structure, and so adds to any difference between polarisations. Domains, or warmth, would average that part out.", "The lowest plasmon is taken as the first energy at which ε₁ rises through zero with an ε₂ under 2, or under 5 if that zero is sharp. The strongest peak of energy loss can lie far higher. Over 8 eV ε₁ often grazes zero, so the plasmon can be many eV wide, and another zero could have counted. Its energy hasn't been tested against measurement.", "The remaining notes are on the crystal's structure and ground state.", "r²SCAN can give a metal moments that are too large, or that the real one lacks, and can choose the wrong order.", "r²SCAN puts the magnetic metals Cr, Fe and Co too low in energy beside many of their compounds, so this crystal's energy above the hull may be too high."], "caution": "The crystal's structure or ground state is in some doubt; see the notes after the results.", "structure": {"cell": {"a": 4.252}, "sites": [["Co", "4a", 0, 0, 0], ["N", "4c", 0.25, 0.25, 0.25]], "relaxed_in": "r²SCAN", "starting_structure": "a calculated one from the Materials Project"}, "values": {"unscreened_plasma_energy_of_free_electrons_eV": 4.87, "lowest_plasmon_eV": 9.88, "interband_onset_eV": null, "reflectance_percent": {"450 nm": 62, "550 nm": 66, "633 nm": 69, "650 nm": 69}, "permittivity_at_633_nm": {"ε1": -14, "ε2": 26}, "dip_in_reflectance": {"wavelength_nm": 420, "reflectance_percent": 59}, "interband_ε2": {"0.5 eV": 72, "0.75 eV": 51, "1 eV": 40, "1.25 eV": 46, "1.5 eV": 46, "2 eV": 24, "3 eV": 14, "5 eV": 4.2}, "plasmonic_quality_−ε1/ε2_at_633_nm": 0.54, "colour_CIELAB": {"L*": 85, "a*": 0, "b*": 4, "C*": 4}, "sunlight_absorbed_by_an_opaque_piece_percent": 32, "daylight_through_a_10_nm_film_percent": 19, "width_of_hyperbolic_range_eV": null, "absorption_of_a_small_sphere_in_water_um2_per_um3": {"400 to 700 nm": 14, "700 to 1350 nm": 3.2}, "mean_interband_ε2_from_800_to_2500_nm": 49}, "ground_state": {"method": "r²SCAN", "program": "dft", "energy_above_hull_meV_per_atom": 119, "magnetic_order": "antiferromagnetic"}, "notes_on_the_results": {"notes": ["The free electrons' plasma energy is 4.87 eV (5.0 along a, 5.0 along b and 4.5 along c). The mean ε₁ first rises through zero at 1.10 eV, but with an ε₂ of 43 that is too damped to count as a plasmon. The lowest zero that is sharp, or has little loss, is the plasmon at 9.88 eV.", "Up to 8 eV, the mean ε₂ of the transitions between bands has a local peak of 50 at 1.4 eV. It is already over 1 at 0.3 eV, the lowest energy that is looked at, so no onset is given. A clear window, in which it stays under 1 just above the plasmon, is looked for only where the plasmon lies under 5 eV.", "Between 0.5 and 5 eV, a small sphere of it in water absorbs with its most prominent peak at 4.68 eV, where its cross-section for each volume is 124 μm² per μm³ and ε is −2.8 + 3.3i. The sphere's plasmon needs ε₁ near −3.5 and a small ε₂.", "From 0.86 eV to 1.42 eV, ε₁ is negative for one polarisation and positive for another, and that is the widest of several such stretches. But to count as hyperbolic it has to be larger in size than ε₂ in both, and no such range is 0.05 eV wide. Within that stretch it comes nearest at 0.95 eV, where ε is −17 + 51i along a and 10 + 29i along c.", "The order of its spins splits polarisations that the structure makes alike, so its contrast between polarisations and any hyperbolic range may owe something to that order, and aren't given as values.", "The remaining notes are on the crystal's structure and ground state.", "In its magnetic order, a distortion strains the crystal by up to 1.9%, which is averaged out in the structure that is given."]}, "run_times": {"this_property": ["r²SCAN single point with independent-particle optics (4 atoms, 5,324 k-points, 24 empty bands, spin-polarised): 8.2 min on 4 vCPUs (Intel Xeon)."]}}